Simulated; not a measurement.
{"formula": "Co5Cr3O16", "space_group": "Cm", "property": "Bader charges", "method": {"name": "r²SCAN+U (U = 2.3 eV on Co and 1 eV on Cr), with Bader's analysis of the density", "program": "our DFT code", "known_error": "In our tests on over 100 crystals, our DFT code's and VASP's mean charges of an element differed by 0.01 e in the median, and by about 0.3 e at most, in perchlorates, where our DFT code's match a calculation with all the electrons."}, "notes": ["Sites are numbered by element in the order of the structure's list, and are given only where an element's atoms differ by 0.05 e or more.", "A Bader charge is not an oxidation state: in a salt it's usually smaller, and in an alloy it also counts how the atoms share the space.", "Our own script averages the atoms' charges, and gives any maximum of the density on a bond between two like atoms of a non-metal or metalloid to those atoms.", "Electrons between the atoms, as in an electride, count as an atom's unless the density has a maximum there.", "The remaining notes are on the crystal's structure and ground state.", "r²SCAN+U can choose the wrong magnetic order, or give one to a crystal that really has none."], "caution": "The crystal's structure or ground state is in some doubt; see the notes after the results.", "values": {"mean_charges_e": {"Co": 1.62, "Cr": 2.11, "O": -0.9}, "charges_of_unlike_sites_e": {"Co1": 1.66, "Co2": 1.58, "Co3": 1.57, "Co4": 1.65, "Cr1": 2.15, "Cr2": 2.1, "O1": -0.95, "O2": -0.91, "O3": -0.83, "O4": -0.89, "O5": -0.99, "O6": -0.96, "O7": -0.9, "O8": -0.86, "O9": -0.87, "O10": -0.87, "O11": -0.91, "O12": -0.93}, "mean_basin_volumes_Å3": {"Co": 6.9, "Cr": 6.5, "O": 11.2}}, "structure": {"cell": {"a": 9.675, "b": 5.641, "c": 8.549, "beta": 90.34}, "sites": [["Co", "2a", 0, 0, 0], ["Co", "2a", 0.1613, 0, 0.271], ["Co", "2a", 0.4938, 0, 0.7688], ["Co", "4b", 0.4148, 0.2478, 0.4948], ["Cr", "2a", 0.6669, 0, 0.4946], ["Cr", "4b", 0.2494, 0.2525, 0.9918], ["O", "2a", 0.161, 0, 0.8832], ["O", "2a", 0.3028, 0, 0.1273], ["O", "2a", 0.3514, 0, 0.6196], ["O", "2a", 0.4985, 0, 0.3843], ["O", "2a", 0.655, 0, 0.8953], ["O", "2a", 0.8325, 0, 0.1088], ["O", "2a", 0.8305, 0, 0.6049], ["O", "2a", 0.9948, 0, 0.3931], ["O", "4b", 0.0676, 0.2859, 0.6268], ["O", "4b", 0.0897, 0.2188, 0.1293], ["O", "4b", 0.2441, 0.2476, 0.3926], ["O", "4b", 0.4088, 0.2453, 0.8889]], "relaxed_in": "r²SCAN+U (U = 2.3 eV on Co and 1 eV on Cr)", "starting_structure": "a calculated one from the Materials Project"}, "ground_state": {"method": "r²SCAN+U", "program": "our DFT code", "energy_above_hull_meV_per_atom": 218, "magnetic_order": "ferrimagnetic", "kind_of_order_is_decided_in_this_method": false}, "notes_on_the_results": {"notes": ["The remaining notes are on the crystal's structure and ground state.", "The magnetic order is undecided, since the runs disagree on how the lowest states rank.", "The crystal comes out as a metal with its U, which suits insulators: a U favours moments, and an order of charges or orbitals that would open a gap can be missed."]}, "run_times": {"this_property": ["Our DFT code, r²SCAN+U single point with Bader charges (24 atoms, 384 k-points, spin-polarised): 3.8 min on 16 vCPUs (AMD EPYC)."]}}